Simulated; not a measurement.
{"formula": "Sc2Hf2Al", "space_group": "Cmcm", "property": "plasma frequency and Fermi velocity", "method": {"name": "r²SCAN", "program": "The DFT code and BoltzTraP2 26.3.1", "known_error": "In our tests on 28 metals, its plasma frequencies missed the measured ones by 13% in the median and were mostly too high, most of all in the magnets Fe and FeSn, at 1.7 and 2.6 times the measured."}, "notes": ["BoltzTraP2 interpolated the bands from 956 irreducible k-points. The sums over the Fermi surface are at 300 K, without spin–orbit coupling. The plasma frequency is Drude's, unscreened. All electrons are taken to have one mean free path λ, which isn't calculated. Correlations that make electrons heavier are left out.", "These are the figures of the magnetic order that is given, and can change much with that order."], "caution": "The crystal's structure or ground state is in some doubt; see the notes after the results.", "structure": {"cell": {"a": 4.334, "b": 22.735, "c": 4.346}, "sites": [["Sc", "4c", 0, 0.0544, 0.25], ["Sc", "4c", 0, 0.4433, 0.25], ["Hf", "4c", 0, 0.2504, 0.25], ["Hf", "4c", 0, 0.8452, 0.25], ["Al", "4c", 0, 0.6537, 0.25]], "relaxed_in": "r²SCAN", "starting_structure": "a calculated one from the Alexandria database"}, "values": {"plasma_frequency_eV": 1.91, "rms_fermi_velocity_1e5_m_per_s": 1.94, "resistivity_times_mean_free_path_1e-16_ohm_m2": 28.5, "lowest_plasma_frequency_eV": 1.25, "highest_plasma_frequency_eV": 2.2, "resistivity_times_mean_free_path_along_best_axis_1e-16_ohm_m2": 22.0, "resistivity_times_mean_free_path_along_worst_axis_1e-16_ohm_m2": 57.6}, "ground_state": {"method": "r²SCAN", "program": "dft", "energy_above_hull_meV_per_atom": 72, "magnetic_order": "antiferromagnetic"}, "notes_on_the_results": {"notes": ["The plasma frequency is 2.20 eV along c, 2.15 along a and 1.25 along b, with a root mean square of 1.91. On their own k-mesh, these sums have 0.80 states per eV and atom at the Fermi level.", "The resistivity times λ is 22.0 × 10⁻¹⁶ Ω m² along c, 23.6 along a and 57.6 along b, with a harmonic mean of 28.5.", "The remaining notes are on the crystal's structure and ground state.", "Only some starts reach its moments, and DFT often gives such a metal moments that the real one lacks, so this one's may not be real."]}, "run_times": {"this_property": ["r²SCAN single point with band energies, 8 runs (20 atoms, 240 k-points, spin-polarised): from 55 s (bands at 52 k-points) to 6.5 min (bands at 320 k-points) on 16 vCPUs, summing to 29 min.", "BoltzTraP2, band interpolation and Boltzmann transport, 4 runs (20 atoms, 32 bands): from 5 s (52 irreducible k-points) to 8 s (956 irreducible k-points) on 4 vCPUs (Intel Xeon), summing to 24 s.", "Together these used 7.7 vCPU-hours."]}}